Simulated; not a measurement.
{"material": "amorphous Sc₀.₉Lu₀.₁O₁.₅ on monolayer WS₂", "family": "amorphous insulators on monolayer channels", "design": {"channel": "WS2", "host": "Sc", "guest": "Lu", "share": 0.1, "nitrogen": 0}, "what": "one periodic stack of amorphous Sc₀.₉Lu₀.₁O₁.₅ and monolayer WS₂, with two interfaces", "formula": "Lu5Sc43W12H8O76S24", "method": "A stack is periodic, with one perfect trigonal prismatic sheet of 12 formula units between the two faces of a film of the insulator. The film was melted and quenched alone by the learned potential PET-MAD, with every mass set to 25 u, and four hydrogens on each face, which extra anions balance (two H₂O in an oxide). Restraints kept it within 21 Å, the anions apart, and each hydrogen on an anion near its face. That potential, with D3's dispersion, laid the sheet on the film and set the stack's height. Then r²SCAN+rVV10 relaxed its atoms for up to about eight steps at Γ, and r²SCAN at one other k-point lined up the sheet and the film's middle by the potentials at their atoms. The insulator's edges are medians over 6 cells of the glass alone, which PET-MAD quenched and r²SCAN relaxed. They are from PBE0 with 1/ε∞ of exact exchange, in one snapshot of PET-MAD's zero-point and 300 K vibrations. The sheet is cut from the 2H crystal, as r²SCAN+rVV10 relaxes that. Its edges are the free sheet's in HSE06, each moved as spin–orbit coupling moves r²SCAN's. The code is our DFT code, but for the crystal, the spin–orbit shifts and the glass's ε∞, which are VASP's.", "check_against_measurements": {"summary": "This method failed its check, against 20 barriers for holes by photoemission on MoS₂ and WS₂ of one or more layers. A change of insulator was 1.31 eV off (root mean square), where 0.5 was allowed and predicting no change gives 1.28. The values were 1.0 eV off, and the worst, one each of TiO₂ and ZnO, 2.5 eV. Three changes of channel on silica were 0.95 eV off, against 0.57. Six conduction edges by internal photoemission were from 0.4 eV too low to 1.4 eV too high. These figures are from before hydrogen was tethered to the anions in the melt. The channel's gap, which the barrier for electrons subtracts, is unchecked, as are the density, the permittivity and the bonds.", "properties": {}}, "caveats": ["The barriers rest on the dipoles of the film's faces, which the potential and the assumed amount of hydrogen set, and the standard errors leave that out. The potential feels no long-range field, and nothing keeps a film unpolarised. So a stack's barriers are for the film's middle, between faces whose own can differ by 2 eV. An insulator that is grown on a sheet may meet it quite differently, and its screening of the sheet's gap isn't included.", "A stack has a gap if r²SCAN gives it over 0.3 eV at its one k-point. The others are averaged in, and the mean is unsound if they are the majority.", "By our own rule, a cell is partly crystallised if its cations' strongest Bragg peak is over half a perfect crystal's. Glassy ones have 0.15 to 0.4 of it, and some lie between.", "The hybrid's gaps of these glasses can miss those of real films by about 2 eV either way. Silica's is 9.9 eV against a measured 8.9 (Afanas'ev and Stesmans, 2000).", "The quick quench leaves defects in some films, such as molecules of water, or silicon with under four anions."], "this_stack": {"electron_barrier_ev": 2.351, "hole_barrier_ev": 1.449, "r2scan_gap_at_one_k_point_ev": 2.373}, "mean_of_all_stacks": {"electron_barrier_ev": 2.48, "hole_barrier_ev": 1.322, "percent_with_a_gap": 93.75}, "partly_crystallised": false, "strongest_bragg_peak_of_the_cations": 0.351, "closest_pair_across_without_hydrogen": {"atoms": "S–Sc", "angstrom": 2.88}, "hydrogens_on_no_anion": 0, "oxygens_with_two_or_more_hydrogens": 0, "quench_ps": 14.4, "structure_from_learned_potential": {"lattice_angstrom": [[10.97, 0.0, 0.0], [-5.485, 9.5, 0.0], [0.0, 0.0, 24.176]], "sites_fractional": [["W", 0.1434, 0.6766, 0.0631], ["S", 0.8112, 0.3429, 0.9972], ["S", 0.811, 0.3441, 0.1257], ["W", 0.3085, 0.0083, 0.0622], ["S", 0.9787, 0.6777, 0.9976], ["S", 0.9758, 0.6766, 0.1269], ["W", 0.1429, 0.1771, 0.0622], ["S", 0.8105, 0.8428, 0.9973], ["S", 0.8096, 0.8424, 0.1269], ["W", 0.3102, 0.5104, 0.0621], ["S", 0.9768, 0.1765, 0.9974], ["S", 0.9765, 0.176, 0.1272], ["W", 0.4772, 0.8433, 0.0621], ["S", 0.143, 0.5105, 0.9981], ["S", 0.1437, 0.5099, 0.1281], ["W", 0.4765, 0.3448, 0.0609], ["S", 0.1422, 0.01, 0.9983], ["S", 0.1437, 0.0105, 0.1272], ["W", 0.6439, 0.6764, 0.062], ["S", 0.3092, 0.3434, 0.9968], ["S", 0.3107, 0.3448, 0.1255], ["W", 0.8105, 0.0097, 0.0621], ["S", 0.4772, 0.6769, 0.9978], ["S", 0.4778, 0.6773, 0.1265], ["W", 0.6445, 0.1761, 0.0615], ["S", 0.3095, 0.842, 0.998], ["S", 0.3111, 0.8437, 0.1273], ["W", 0.8106, 0.5102, 0.0615], ["S", 0.4761, 0.1754, 0.9972], ["S", 0.4757, 0.1777, 0.1243], ["W", 0.9765, 0.843, 0.0624], ["S", 0.6443, 0.5107, 0.9966], ["S", 0.6434, 0.509, 0.1259], ["W", 0.9774, 0.3425, 0.0625], ["S", 0.644, 0.0097, 0.9972], ["S", 0.6439, 0.0097, 0.1264], ["Sc", 0.3913, 0.8689, 0.278], ["Sc", 0.9093, 0.5783, 0.7991], ["Sc", 0.1068, 0.996, 0.4454], ["Sc", 0.7139, 0.8248, 0.6968], ["O", 0.8242, 0.3903, 0.8271], ["Sc", 0.5159, 0.9226, 0.754], ["O", 0.4977, 0.3048, 0.4242], ["O", 0.0187, 0.5377, 0.7303], ["O", 0.8801, 0.8698, 0.7481], ["O", 0.9972, 0.6334, 0.5721], ["Sc", 0.5701, 0.4809, 0.7147], ["O", 0.6309, 0.6566, 0.5297], ["O", 0.4997, 0.3018, 0.7564], ["Sc", 0.1153, 0.8655, 0.2958], ["Sc", 0.9049, 0.6104, 0.4945], ["Sc", 0.4514, 0.6944, 0.506], ["O", 0.915, 0.9779, 0.8502], ["O", 0.8825, 0.0231, 0.5275], ["O", 0.7054, 0.4399, 0.6329], ["O", 0.6521, 0.7965, 0.3493], ["O", 0.7491, 0.6537, 0.4336], ["O", 0.9673, 0.9237, 0.301], ["O", 0.1572, 0.0431, 0.7789], ["O", 0.4927, 0.8701, 0.5562], ["O", 0.997, 0.29, 0.7911], ["O", 0.6317, 0.1899, 0.2275], ["O", 0.1205, 0.7626, 0.8005], ["O", 0.1324, 0.3056, 0.2793], ["Sc", 0.6573, 0.2575, 0.4614], ["Sc", 0.717, 0.2488, 0.6312], ["O", 0.8301, 0.1445, 0.351], ["O", 0.7681, 0.3712, 0.3751], ["Sc", 0.2351, 0.284, 0.6807], ["Sc", 0.2733, 0.3571, 0.5396], ["Lu", 0.3905, 0.6089, 0.6577], ["O", 0.8245, 0.2188, 0.4647], ["Sc", 0.9862, 0.345, 0.7068], ["O", 0.9257, 0.9156, 0.6314], ["Sc", 0.0522, 0.957, 0.7029], ["O", 0.0144, 0.5495, 0.4526], ["O", 0.3526, 0.7198, 0.7693], ["Sc", 0.7886, 0.8262, 0.4837], ["O", 0.2528, 0.9423, 0.4448], ["O", 0.0886, 0.2944, 0.4036], ["O", 0.9327, 0.4082, 0.6326], ["O", 0.2542, 0.6997, 0.6422], ["O", 0.0735, 0.3393, 0.5389], ["O", 0.7108, 0.9523, 0.7706], ["Lu", 0.1237, 0.5034, 0.2691], ["Sc", 0.3857, 0.0713, 0.379], ["O", 0.0136, 0.1519, 0.6986], ["Sc", 0.9193, 0.0769, 0.7815], ["O", 0.6137, 0.6449, 0.6534], ["O", 0.4315, 0.3807, 0.6447], ["O", 0.6373, 0.8778, 0.4663], ["Sc", 0.9125, 0.5579, 0.3187], ["O", 0.5558, 0.6851, 0.8685], ["O", 0.2893, 0.9648, 0.5708], ["O", 0.7791, 0.1111, 0.6058], ["O", 0.0499, 0.7768, 0.6765], ["Sc", 0.8979, 0.5607, 0.6665], ["O", 0.8948, 0.386, 0.2772], ["Sc", 0.7483, 0.7879, 0.8232], ["O", 0.9807, 0.83, 0.5043], ["O", 0.3478, 0.6675, 0.2774], ["Sc", 0.5026, 0.6351, 0.3063], ["Sc", 0.9945, 0.1951, 0.4792], ["Sc", 0.5914, 0.4082, 0.3513], ["O", 0.6043, 0.6643, 0.7616], ["O", 0.5176, 0.2182, 0.3171], ["O", 0.3519, 0.9287, 0.7113], ["Sc", 0.0554, 0.9061, 0.8412], ["Sc", 0.9544, 0.3766, 0.4013], ["O", 0.3393, 0.5595, 0.5706], ["Sc", 0.8298, 0.7762, 0.359], ["Sc", 0.2923, 0.3253, 0.4089], ["O", 0.7699, 0.5242, 0.7372], ["O", 0.2987, 0.9811, 0.248], ["O", 0.8691, 0.7107, 0.8435], ["O", 0.1798, 0.1917, 0.5962], ["O", 0.4556, 0.3451, 0.5428], ["O", 0.5678, 0.9921, 0.3143], ["O", 0.7679, 0.2434, 0.711], ["Sc", 0.3984, 0.9476, 0.4979], ["O", 0.5802, 0.1351, 0.5272], ["O", 0.52, 0.0843, 0.7918], ["O", 0.3245, 0.7467, 0.4649], ["O", 0.9166, 0.9643, 0.4145], ["O", 0.0089, 0.7483, 0.369], ["Sc", 0.419, 0.9144, 0.6293], ["Sc", 0.4396, 0.1784, 0.2383], ["O", 0.5588, 0.5948, 0.2351], ["Sc", 0.5967, 0.507, 0.5921], ["Sc", 0.6932, 0.0351, 0.5312], ["O", 0.2843, 0.8707, 0.3445], ["O", 0.439, 0.4615, 0.3528], ["O", 0.2126, 0.1183, 0.3726], ["Sc", 0.1949, 0.7303, 0.7212], ["O", 0.2576, 0.1059, 0.679], ["O", 0.3811, 0.4845, 0.4673], ["O", 0.355, 0.453, 0.7327], ["Lu", 0.0682, 0.8473, 0.587], ["Sc", 0.5736, 0.4899, 0.4733], ["O", 0.5105, 0.1287, 0.6391], ["O", 0.7438, 0.5862, 0.3156], ["O", 0.1685, 0.4221, 0.6564], ["Sc", 0.3562, 0.0965, 0.7521], ["Sc", 0.6587, 0.9682, 0.3849], ["O", 0.3722, 0.3108, 0.2384], ["Sc", 0.6738, 0.2827, 0.7739], ["Sc", 0.9629, 0.1049, 0.6061], ["Lu", 0.0148, 0.1227, 0.3362], ["O", 0.094, 0.5425, 0.3536], ["Sc", 0.7178, 0.2154, 0.3064], ["Sc", 0.113, 0.5113, 0.5893], ["O", 0.0653, 0.6794, 0.2638], ["O", 0.1829, 0.1878, 0.4792], ["O", 0.5399, 0.8456, 0.6762], ["Lu", 0.4078, 0.583, 0.8008], ["Sc", 0.1733, 0.7183, 0.4075], ["O", 0.5337, 0.0574, 0.4229], ["O", 0.7195, 0.4421, 0.5046], ["O", 0.2075, 0.9287, 0.8887], ["Sc", 0.3755, 0.1779, 0.6037], ["H", 0.6974, 0.2284, 0.1971], ["H", 0.4343, 0.4122, 0.2317], ["H", 0.6496, 0.6013, 0.2351], ["H", 0.2149, 0.3047, 0.2632], ["H", 0.1901, 0.7873, 0.8296], ["H", 0.9463, 0.3271, 0.813], ["H", 0.2814, 0.9951, 0.9121], ["H", 0.5428, 0.6915, 0.9077]]}, "structure_after_r2scan": {"lattice_angstrom": [[10.97, 0.0, 0.0], [-5.485, 9.5, 0.0], [0.0, 0.0, 24.176]], "sites_fractional": [["W", 0.1081, 0.6665, 0.0564], ["S", 0.775, 0.3327, 0.99], ["S", 0.7767, 0.3352, 0.1188], ["W", 0.2732, 0.9983, 0.0561], ["S", 0.9431, 0.6678, 0.9906], ["S", 0.94, 0.6657, 0.1208], ["W", 0.1076, 0.1663, 0.0557], ["S", 0.7747, 0.8328, 0.9911], ["S", 0.7743, 0.8327, 0.1211], ["W", 0.2743, 0.4996, 0.0559], ["S", 0.941, 0.1656, 0.9904], ["S", 0.9413, 0.1663, 0.1208], ["W", 0.4411, 0.8333, 0.0565], ["S", 0.1083, 0.5006, 0.9909], ["S", 0.108, 0.4989, 0.1214], ["W", 0.4411, 0.334, 0.0554], ["S", 0.1073, 0.9993, 0.9913], ["S", 0.1074, 0.9999, 0.1213], ["W", 0.6083, 0.6661, 0.0562], ["S", 0.2741, 0.3332, 0.9904], ["S", 0.2742, 0.3334, 0.1202], ["W", 0.7746, 0.9994, 0.0558], ["S", 0.441, 0.6671, 0.9919], ["S", 0.4414, 0.666, 0.1212], ["W", 0.6087, 0.1662, 0.0554], ["S", 0.2746, 0.8323, 0.9916], ["S", 0.2743, 0.8325, 0.1216], ["W", 0.7749, 0.5004, 0.0547], ["S", 0.4403, 0.1653, 0.9912], ["S", 0.4415, 0.167, 0.1199], ["W", 0.9412, 0.833, 0.0561], ["S", 0.6076, 0.5002, 0.9902], ["S", 0.6088, 0.499, 0.1203], ["W", 0.942, 0.3328, 0.0552], ["S", 0.6076, 0.9988, 0.9908], ["S", 0.6086, 0.0001, 0.1209], ["Sc", 0.3963, 0.87, 0.2802], ["Sc", 0.926, 0.5808, 0.8053], ["Sc", 0.1134, 0.9975, 0.4479], ["Sc", 0.7228, 0.8253, 0.6998], ["O", 0.8349, 0.3929, 0.8338], ["Sc", 0.5298, 0.9265, 0.7566], ["O", 0.5043, 0.3059, 0.4258], ["O", 0.0314, 0.5407, 0.736], ["O", 0.8927, 0.8721, 0.7501], ["O", 0.0143, 0.634, 0.571], ["Sc", 0.5845, 0.4828, 0.7166], ["O", 0.6379, 0.658, 0.5316], ["O", 0.5122, 0.3031, 0.7577], ["Sc", 0.1209, 0.8659, 0.2968], ["Sc", 0.9127, 0.6108, 0.4958], ["Sc", 0.4591, 0.6951, 0.5076], ["O", 0.9316, 0.9824, 0.8522], ["O", 0.8895, 0.0245, 0.5295], ["O", 0.7155, 0.4458, 0.6393], ["O", 0.6569, 0.7972, 0.3516], ["O", 0.7558, 0.6538, 0.4355], ["O", 0.9737, 0.925, 0.3031], ["O", 0.1686, 0.0477, 0.7799], ["O", 0.5004, 0.8698, 0.5583], ["O", 0.0066, 0.291, 0.794], ["O", 0.6332, 0.1926, 0.2263], ["O", 0.1377, 0.7695, 0.8036], ["O", 0.1382, 0.3058, 0.2812], ["Sc", 0.6627, 0.257, 0.463], ["Sc", 0.7291, 0.2536, 0.6368], ["O", 0.8362, 0.1471, 0.3522], ["O", 0.773, 0.3712, 0.3744], ["Sc", 0.2477, 0.287, 0.6831], ["Sc", 0.2809, 0.3589, 0.5413], ["Lu", 0.4013, 0.6112, 0.6599], ["O", 0.8307, 0.2205, 0.4657], ["Sc", 0.9992, 0.3481, 0.7104], ["O", 0.9422, 0.9207, 0.6324], ["Sc", 0.0637, 0.9586, 0.704], ["O", 0.0198, 0.5498, 0.4523], ["O", 0.3682, 0.7215, 0.7704], ["Sc", 0.7955, 0.8275, 0.4858], ["O", 0.2587, 0.9429, 0.4464], ["O", 0.0942, 0.2957, 0.4054], ["O", 0.9437, 0.4139, 0.6378], ["O", 0.2651, 0.7023, 0.6452], ["O", 0.0788, 0.3372, 0.5431], ["O", 0.7237, 0.9538, 0.7732], ["Lu", 0.1297, 0.5048, 0.2714], ["Sc", 0.3907, 0.0743, 0.3808], ["O", 0.025, 0.1549, 0.7005], ["Sc", 0.9335, 0.0793, 0.7833], ["O", 0.6245, 0.6473, 0.6552], ["O", 0.443, 0.3817, 0.6469], ["O", 0.6446, 0.8803, 0.4681], ["Sc", 0.9158, 0.5584, 0.3186], ["O", 0.5739, 0.6918, 0.8698], ["O", 0.2987, 0.9652, 0.5728], ["O", 0.7904, 0.1182, 0.608], ["O", 0.0607, 0.7764, 0.6789], ["Sc", 0.9076, 0.563, 0.6744], ["O", 0.8985, 0.3864, 0.2761], ["Sc", 0.7661, 0.792, 0.8254], ["O", 0.9875, 0.8311, 0.5063], ["O", 0.3532, 0.6689, 0.2799], ["Sc", 0.5095, 0.6364, 0.3072], ["Sc", 0.0006, 0.1974, 0.4818], ["Sc", 0.5977, 0.4094, 0.3532], ["O", 0.6193, 0.667, 0.7638], ["O", 0.5191, 0.22, 0.3178], ["O", 0.3645, 0.9313, 0.7138], ["Sc", 0.075, 0.9154, 0.8436], ["Sc", 0.958, 0.3754, 0.4021], ["O", 0.3455, 0.5609, 0.5725], ["Sc", 0.8352, 0.777, 0.3607], ["Sc", 0.2982, 0.3279, 0.4103], ["O", 0.7826, 0.5259, 0.7443], ["O", 0.3045, 0.981, 0.2481], ["O", 0.8899, 0.719, 0.8477], ["O", 0.1918, 0.197, 0.5988], ["O", 0.4642, 0.3476, 0.5449], ["O", 0.574, 0.9947, 0.3149], ["O", 0.7785, 0.2472, 0.7161], ["Sc", 0.4047, 0.9469, 0.4991], ["O", 0.5838, 0.1321, 0.5272], ["O", 0.5294, 0.0857, 0.7956], ["O", 0.3334, 0.7478, 0.4648], ["O", 0.923, 0.9645, 0.4163], ["O", 0.0137, 0.7465, 0.3694], ["Sc", 0.4291, 0.9161, 0.6317], ["Sc", 0.4431, 0.1801, 0.239], ["O", 0.5647, 0.6023, 0.2338], ["Sc", 0.607, 0.5079, 0.5944], ["Sc", 0.7001, 0.0358, 0.5345], ["O", 0.2893, 0.8734, 0.3458], ["O", 0.444, 0.4612, 0.3531], ["O", 0.2179, 0.1197, 0.3748], ["Sc", 0.2082, 0.7326, 0.7241], ["O", 0.269, 0.1073, 0.6804], ["O", 0.389, 0.486, 0.469], ["O", 0.3707, 0.4576, 0.7345], ["Lu", 0.0781, 0.8451, 0.5887], ["Sc", 0.5811, 0.4906, 0.4756], ["O", 0.5217, 0.1313, 0.6404], ["O", 0.7472, 0.5876, 0.3165], ["O", 0.1795, 0.4248, 0.66], ["Sc", 0.3683, 0.0991, 0.7534], ["Sc", 0.6645, 0.9705, 0.3866], ["O", 0.3794, 0.3153, 0.2323], ["Sc", 0.685, 0.2862, 0.7797], ["Sc", 0.9747, 0.1099, 0.6078], ["Lu", 0.0206, 0.123, 0.3386], ["O", 0.0972, 0.5414, 0.3539], ["Sc", 0.7224, 0.2157, 0.3066], ["Sc", 0.1215, 0.5136, 0.5923], ["O", 0.0715, 0.6801, 0.2642], ["O", 0.1895, 0.1908, 0.481], ["O", 0.5529, 0.8502, 0.6786], ["Lu", 0.4233, 0.5856, 0.8029], ["Sc", 0.1794, 0.718, 0.4078], ["O", 0.54, 0.059, 0.4229], ["O", 0.7269, 0.4427, 0.507], ["O", 0.2434, 0.9623, 0.8875], ["Sc", 0.3841, 0.1785, 0.6053], ["H", 0.7069, 0.2513, 0.2007], ["H", 0.4412, 0.4179, 0.2283], ["H", 0.6548, 0.6068, 0.235], ["H", 0.2193, 0.3059, 0.2635], ["H", 0.2114, 0.801, 0.8313], ["H", 0.9567, 0.3263, 0.817], ["H", 0.3427, 0.0279, 0.8888], ["H", 0.5615, 0.7052, 0.9083]]}, "definitions": "The barrier for holes is the channel's valence edge less the insulator's, and that for electrons is the insulator's conduction edge less the channel's. By our own rule, the glass's valence edge passes over one filled level for every 20 anions, which in oxides usually puts it 0.2 to 0.7 eV under the highest, and with nitrogen can put it further. Its conduction edge passes over up to as many empty levels that are spread over fewer than ten atoms.", "run_times": ["r²SCAN and HSE06 on the channel in our DFT code, 2 runs (3 to 12 atoms): 22 to 28 s each on 16 vCPUs (AMD EPYC, Intel Xeon).", "melt, quench and vibrations of the glass with PET-MAD, 6 runs (105 atoms): 1,965 to 2,564 s each on 4 vCPUs (AMD EPYC).", "r²SCAN relaxation of the glass in our DFT code, 6 runs (105 atoms): 115 to 315 s each on 16 vCPUs (AMD EPYC).", "levels of the glass in our DFT code, once with HSE06 and twice with dielectric-dependent PBE0, 6 runs (105 atoms): 266 to 938 s each on 16 vCPUs (AMD EPYC, Intel Xeon).", "melt and quench of the film with PET-MAD, 16 runs (132 atoms): 1,989 to 4,510 s each on 4 vCPUs (AMD EPYC).", "relaxation of the sheet on the film with PET-MAD and D3, 16 runs (168 atoms): 335 to 875 s each on 4 vCPUs (AMD EPYC, Intel Xeon).", "r²SCAN+rVV10 relaxation of the stack in our DFT code, 16 runs (168 atoms): 76 to 1,269 s each on 16 vCPUs (AMD EPYC, Intel Xeon)."]}